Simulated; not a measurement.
{"formula": "Ca3Ga3SbSi2O14", "space_group": "P321", "property": "shifts of the vibrations at Γ with pressure", "method": {"name": "harmonic modes at Γ, from force constants by perturbation theory in r²SCAN, in cells with 2% less and more volume, with the shape and atoms relaxed", "program": "The DFT code, with our own scripts for the modes and their slopes", "known_error": "In our tests on 14 insulators without moments, half of 62 measured slopes, all under 10 cm⁻¹ per GPa, were met within 0.4, and nine in ten within 1.1."}, "notes": ["A Grüneisen parameter is −d ln ν/d ln V, and a slope is that times the frequency over the bulk modulus, both at zero pressure and 0 K.", "Under 50 cm⁻¹ neither a Grüneisen parameter nor a slope counts as a value, since a small error in the forces can change them much.", "In our tests, two codes' Grüneisen parameters differed by up to 0.15 for lines above 170 cm⁻¹, and mostly by up to 0.4 for those from 90 to 150, and none under 90 was compared. For a line near 90 cm⁻¹ that pressure softens fast, they were −5.9 and −4.4.", "Polar modes are taken at their transverse frequencies.", "The values leave out spin–orbit coupling.", "The remaining notes are on the crystal's structure and ground state.", "The gap in r²SCAN is typically 20 to 30% too narrow, by our tests."], "structure": {"cell": {"a": 8.099, "c": 4.994}, "sites": [["Ca", "3e", 0.4265, 0, 0], ["Ga", "3f", 0.7467, 0, 0.5], ["Sb", "1a", 0, 0, 0], ["Si", "2d", "1/3", "2/3", 0.4512], ["O", "2d", "1/3", "2/3", 0.7712], ["O", "6g", 0.0857, 0.2256, 0.7661], ["O", "6g", 0.156, 0.68, 0.3128]], "relaxed_in": "r²SCAN", "starting_structure": "a calculated one from the Materials Cloud three-dimensional crystals database, as copied in the data set Massive Atomic Diversity"}, "values": {"highest_mode_slope_cm-1_per_GPa": 3.6, "highest_mode_gruneisen_parameter": 0.41, "least_gruneisen_parameter_of_modes_from_50_cm-1": -2.0, "modes": [{"frequency_cm-1": 35, "symmetry": "A2", "allowed_in": "infrared", "gruneisen_parameter": null, "slope_cm-1_per_GPa": null, "kinetic_energy_and_motion": "O 77%, Ca 19%; turns SiO₄ groups"}, {"frequency_cm-1": 73, "symmetry": "E", "allowed_in": "Raman and infrared", "gruneisen_parameter": 9.2, "slope_cm-1_per_GPa": 5.9, "kinetic_energy_and_motion": "Ca 75%, O 20%"}, {"frequency_cm-1": 109, "symmetry": "A2", "allowed_in": "infrared", "gruneisen_parameter": -2.0, "slope_cm-1_per_GPa": -1.9, "kinetic_energy_and_motion": "O 45%, Ga 19%, Sb 16%"}, {"frequency_cm-1": 113, "symmetry": "E", "allowed_in": "Raman and infrared", "gruneisen_parameter": -0.7, "slope_cm-1_per_GPa": -0.7, "kinetic_energy_and_motion": "Ga 56%, O 26%"}, {"frequency_cm-1": 144, "symmetry": "A2", "allowed_in": "infrared", "gruneisen_parameter": 1.2, "slope_cm-1_per_GPa": 1.6, "kinetic_energy_and_motion": "Ca 49%, O 28%, Ga 20%"}, {"frequency_cm-1": 147, "symmetry": "E", "allowed_in": "Raman and infrared", "gruneisen_parameter": 0.3, "slope_cm-1_per_GPa": 0.4, "kinetic_energy_and_motion": "O 37%, Ca 33%, Ga 29%"}, {"frequency_cm-1": 160, "symmetry": "E", "allowed_in": "Raman and infrared", "gruneisen_parameter": 0.2, "slope_cm-1_per_GPa": 0.2, "kinetic_energy_and_motion": "O 52%, Si 17%"}, {"frequency_cm-1": 162, "symmetry": "A1", "allowed_in": "Raman", "gruneisen_parameter": 1.1, "slope_cm-1_per_GPa": 1.5, "kinetic_energy_and_motion": "Ca 37%, Ga 36%, O 22%"}, {"frequency_cm-1": 170, "symmetry": "E", "allowed_in": "Raman and infrared", "gruneisen_parameter": 1.18, "slope_cm-1_per_GPa": 1.8, "kinetic_energy_and_motion": "O 50%, Sb 23%"}, {"frequency_cm-1": 199, "symmetry": "A1", "allowed_in": "Raman", "gruneisen_parameter": 1.15, "slope_cm-1_per_GPa": 2.0, "kinetic_energy_and_motion": "O 72%, Si 16%"}, {"frequency_cm-1": 200, "symmetry": "A2", "allowed_in": "infrared", "gruneisen_parameter": 0.38, "slope_cm-1_per_GPa": 0.7, "kinetic_energy_and_motion": "O 33%, Ca 32%, Ga 21%"}, {"frequency_cm-1": 212, "symmetry": "E", "allowed_in": "Raman and infrared", "gruneisen_parameter": 1.4, "slope_cm-1_per_GPa": 2.6, "kinetic_energy_and_motion": "O 41%, Ca 30%, Ga 24%"}, {"frequency_cm-1": 228, "symmetry": "E", "allowed_in": "Raman and infrared", "gruneisen_parameter": 1.94, "slope_cm-1_per_GPa": 3.8, "kinetic_energy_and_motion": "Ca 56%, O 36%"}, {"frequency_cm-1": 237, "symmetry": "E", "allowed_in": "Raman and infrared", "gruneisen_parameter": 1.39, "slope_cm-1_per_GPa": 2.9, "kinetic_energy_and_motion": "Ga 51%, O 24%, Ca 24%"}, {"frequency_cm-1": 239, "symmetry": "A1", "allowed_in": "Raman", "gruneisen_parameter": 0.6, "slope_cm-1_per_GPa": 1.2, "kinetic_energy_and_motion": "Ca 43%, O 38%, Ga 17%"}, {"frequency_cm-1": 248, "symmetry": "A2", "allowed_in": "infrared", "gruneisen_parameter": 0.84, "slope_cm-1_per_GPa": 1.8, "kinetic_energy_and_motion": "Ga 50%, Ca 23%, O 17%"}, {"frequency_cm-1": 263, "symmetry": "A1", "allowed_in": "Raman", "gruneisen_parameter": 1.61, "slope_cm-1_per_GPa": 3.7, "kinetic_energy_and_motion": "O 71%"}, {"frequency_cm-1": 273, "symmetry": "E", "allowed_in": "Raman and infrared", "gruneisen_parameter": 0.52, "slope_cm-1_per_GPa": 1.2, "kinetic_energy_and_motion": "O 71%, Ga 25%"}, {"frequency_cm-1": 305, "symmetry": "E", "allowed_in": "Raman and infrared", "gruneisen_parameter": 0.99, "slope_cm-1_per_GPa": 2.6, "kinetic_energy_and_motion": "O 66%, Ca 19%"}, {"frequency_cm-1": 311, "symmetry": "A2", "allowed_in": "infrared", "gruneisen_parameter": 1.71, "slope_cm-1_per_GPa": 4.6, "kinetic_energy_and_motion": "O 40%, Ca 31%"}, {"frequency_cm-1": 317, "symmetry": "E", "allowed_in": "Raman and infrared", "gruneisen_parameter": 0.47, "slope_cm-1_per_GPa": 1.3, "kinetic_energy_and_motion": "O 78%"}, {"frequency_cm-1": 334, "symmetry": "E", "allowed_in": "Raman and infrared", "gruneisen_parameter": 0.71, "slope_cm-1_per_GPa": 2.0, "kinetic_energy_and_motion": "O 77%"}, {"frequency_cm-1": 339, "symmetry": "A2", "allowed_in": "infrared", "gruneisen_parameter": 1.14, "slope_cm-1_per_GPa": 3.4, "kinetic_energy_and_motion": "Sb 38%, O 27%, Ga 20%"}, {"frequency_cm-1": 357, "symmetry": "A1", "allowed_in": "Raman", "gruneisen_parameter": 0.47, "slope_cm-1_per_GPa": 1.5, "kinetic_energy_and_motion": "O 66%, Ga 28%"}, {"frequency_cm-1": 453, "symmetry": "E", "allowed_in": "Raman and infrared", "gruneisen_parameter": 0.54, "slope_cm-1_per_GPa": 2.1, "kinetic_energy_and_motion": "O 77%, Si 17%; bends SiO₄ groups"}, {"frequency_cm-1": 460, "symmetry": "E", "allowed_in": "Raman and infrared", "gruneisen_parameter": 0.63, "slope_cm-1_per_GPa": 2.5, "kinetic_energy_and_motion": "O 87%; bends SiO₄ groups"}, {"frequency_cm-1": 507, "symmetry": "E", "allowed_in": "Raman and infrared", "gruneisen_parameter": 1.03, "slope_cm-1_per_GPa": 4.5, "kinetic_energy_and_motion": "O 94%"}, {"frequency_cm-1": 547, "symmetry": "E", "allowed_in": "Raman and infrared", "gruneisen_parameter": 1.01, "slope_cm-1_per_GPa": 4.8, "kinetic_energy_and_motion": "O 76%"}, {"frequency_cm-1": 550, "symmetry": "A2", "allowed_in": "infrared", "gruneisen_parameter": 1.4, "slope_cm-1_per_GPa": 6.7, "kinetic_energy_and_motion": "O 84%"}, {"frequency_cm-1": 566, "symmetry": "E", "allowed_in": "Raman and infrared", "gruneisen_parameter": 0.9, "slope_cm-1_per_GPa": 4.4, "kinetic_energy_and_motion": "O 67%, Si 21%; bends SiO₄ groups"}, {"frequency_cm-1": 580, "symmetry": "A1", "allowed_in": "Raman", "gruneisen_parameter": 1.29, "slope_cm-1_per_GPa": 6.5, "kinetic_energy_and_motion": "O 98%"}, {"frequency_cm-1": 612, "symmetry": "E", "allowed_in": "Raman and infrared", "gruneisen_parameter": 0.84, "slope_cm-1_per_GPa": 4.5, "kinetic_energy_and_motion": "O 77%"}, {"frequency_cm-1": 617, "symmetry": "A2", "allowed_in": "infrared", "gruneisen_parameter": 0.69, "slope_cm-1_per_GPa": 3.7, "kinetic_energy_and_motion": "O 78%; bends SiO₄ groups"}, {"frequency_cm-1": 620, "symmetry": "A1", "allowed_in": "Raman", "gruneisen_parameter": 0.71, "slope_cm-1_per_GPa": 3.8, "kinetic_energy_and_motion": "O 81%, Si 15%; bends SiO₄ groups"}, {"frequency_cm-1": 660, "symmetry": "E", "allowed_in": "Raman and infrared", "gruneisen_parameter": 0.84, "slope_cm-1_per_GPa": 4.8, "kinetic_energy_and_motion": "O 91%; stretches Ga–O"}, {"frequency_cm-1": 668, "symmetry": "A2", "allowed_in": "infrared", "gruneisen_parameter": 0.89, "slope_cm-1_per_GPa": 5.1, "kinetic_energy_and_motion": "O 88%; stretches Ga–O"}, {"frequency_cm-1": 736, "symmetry": "E", "allowed_in": "Raman and infrared", "gruneisen_parameter": 1.0, "slope_cm-1_per_GPa": 6.4, "kinetic_energy_and_motion": "O 92%; stretches Ga–O"}, {"frequency_cm-1": 756, "symmetry": "A1", "allowed_in": "Raman", "gruneisen_parameter": 0.72, "slope_cm-1_per_GPa": 4.7, "kinetic_energy_and_motion": "O 98%; stretches Ga–O"}, {"frequency_cm-1": 879, "symmetry": "E", "allowed_in": "Raman and infrared", "gruneisen_parameter": 0.63, "slope_cm-1_per_GPa": 4.8, "kinetic_energy_and_motion": "O 64%, Si 36%; stretches Si–O antisymmetrically"}, {"frequency_cm-1": 886, "symmetry": "A2", "allowed_in": "infrared", "gruneisen_parameter": 0.47, "slope_cm-1_per_GPa": 3.6, "kinetic_energy_and_motion": "O 97%; stretches Si–O symmetrically"}, {"frequency_cm-1": 889, "symmetry": "A1", "allowed_in": "Raman", "gruneisen_parameter": 0.45, "slope_cm-1_per_GPa": 3.5, "kinetic_energy_and_motion": "O 97%; stretches Si–O symmetrically"}, {"frequency_cm-1": 932, "symmetry": "E", "allowed_in": "Raman and infrared", "gruneisen_parameter": 0.52, "slope_cm-1_per_GPa": 4.2, "kinetic_energy_and_motion": "O 66%, Si 34%; stretches Si–O antisymmetrically"}, {"frequency_cm-1": 995, "symmetry": "A2", "allowed_in": "infrared", "gruneisen_parameter": 0.41, "slope_cm-1_per_GPa": 3.5, "kinetic_energy_and_motion": "O 56%, Si 44%; stretches Si–O antisymmetrically"}, {"frequency_cm-1": 996, "symmetry": "A1", "allowed_in": "Raman", "gruneisen_parameter": 0.41, "slope_cm-1_per_GPa": 3.6, "kinetic_energy_and_motion": "O 57%, Si 42%; stretches Si–O antisymmetrically"}], "bulk_modulus_GPa": 115, "percent_change_of_axes_for_1_percent_of_volume": {"a": 0.4, "c": 0.21}}, "ground_state": {"method": "r²SCAN", "program": "dft", "energy_above_hull_meV_per_atom": 0, "magnetic_order": "none"}, "notes_on_the_results": {"notes": ["A separate calculation of its harmonic spectrum, by frozen waves, found no imaginary mode at its own wavevectors."]}, "run_times": {"this_property": ["r²SCAN relaxation in a fixed cell, 5 runs (23 atoms, 180 k-points): from 16 s (2 steps) to 31 s (5 steps) on 16 vCPUs (AMD EPYC), summing to 1.9 min.", "r²SCAN DFPT Γ-point phonons with their ground state, 3 runs (23 atoms, 36 k-points): 49 to 50 s each on 16 vCPUs (AMD EPYC), summing to 2.5 min.", "Together these used 69 vCPU-minutes."]}}